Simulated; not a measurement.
{"formula": "CaNi2TeO6", "space_group": "R3", "property": "lattice thermal conductivity", "of": {"temperature_K": 600}, "method": {"name": "the phonons' Boltzmann equation with three-phonon, four-phonon and isotope scattering but none by spins, and wave-like tunnelling between branches, on forces from r²SCAN+U", "program": "The DFT code, phono3py 4.13 and FourPhonon 1.3, with our own scripts for the force constants", "known_error": "In our test of r²SCAN near 300 K on 44 crystals that are bonded in three dimensions, it lay typically 13% above single crystals' measured values and 50% above polycrystals', and one in ten was off by a factor of 2. None of those was a metal or a magnet, or held hydrogen."}, "notes": ["The crystal is taken as perfectly ordered, and any mixing of its elements on one kind of site, as in a solid solution, would usually lower the conductivity, and greatly if their masses differ widely.", "The conductivity is a mean over directions, for the perfect lattice as it is at 0 K, whether or not that survives to this temperature.", "The force constants were fitted to the forces in 142 randomly displaced supercells, with Born charges found by perturbation theory with PBEsol+U, on the crystal as relaxed in that, with a U of 6.2 eV on Ni.", "The forces are those of the ferrimagnetic state that was calculated, at 0 K. Heat that the spins carry is left out, and so is their scattering of phonons. That scattering would lower the lattice's part, above all where the spins are disordered. In our test at 300 K, MnF₂, MnO and MnTe, and NiO and Fe₂O₃ with a U, came out at 0.7 to 1.4 times their measured conductivities, but Cr₂O₃ at 3.4 times.", "The strongest bonds set the cubic forces' share, which says little of a loosely held atom.", "The carriers' medians are weighted by the heat that each mode carries, and that of the free path needn't be the product of the other two. These medians follow whichever modes still carry the heat, so more scattering can raise them.", "Branches are counted from the lowest at each wavevector.", "The phonons' mesh has 1,089 wavevectors, and a listed mode's share of the heat is that of all its equivalent wavevectors together. The modes nearest Γ also stand for the longer waves that the mesh misses, so their shares, and those of the lowest frequencies, depend on the mesh.", "Tunnelling between branches is in the conductivity, and is left out of the shares of the heat and of the medians.", "An element's sites are numbered in the order in which the structure lists them.", "The heat capacity and the diffusivity too are the vibrations' alone.", "Wavevectors q are in the reciprocal axes of the conventional cell.", "The values leave out spin–orbit coupling.", "The remaining notes are on the crystal's structure and ground state.", "In our tests on oxides of divalent Mn or Ni, the gap in r²SCAN with a U was mostly too narrow, by up to 1.8 eV.", "r²SCAN+U can choose the wrong magnetic order, or give one to a crystal that really has none."], "values": {"conductivity_W_per_m_K": 3.7, "conductivity_by_axis_W_per_m_K": {"a": 3.8, "b": 3.8, "c": 3.4}, "isotopically_pure_conductivity_W_per_m_K": 3.7, "conductivity_in_100_nm_grains_W_per_m_K": 2.8, "conductivity_by_axis_within_one_100_nm_grain_W_per_m_K": {"a": 2.9, "b": 2.9, "c": 2.6}, "frequency_below_which_heat_is_carried_in_100_nm_grains_cm-1": {"50%": 79, "90%": 178}, "percent_of_heat_by_the_lowest_three_branches_in_100_nm_grains": 85, "lattice_thermal_diffusivity_mm2_per_s": 1.1, "isochoric_heat_capacity_MJ_per_m3_K": 3.35, "heat_carriers": {"median_free_path_nm": 26, "median_speed_km_per_s": 3.4, "median_lifetime_ps": 5.4, "percent_of_heat_capacity_that_carries_half_the_heat": 0.46}, "frequency_below_which_heat_is_carried_cm-1": {"50%": 66, "90%": 152}, "percent_of_heat_by_frequency_cm-1": {"0 to 25": 4, "25 to 50": 33, "50 to 75": 20, "75 to 100": 19, "100 to 125": 10, "125 to 150": 3, "150 to 175": 3, "175 to 200": 2, "200 to 225": 1, "over 225": 4}, "percent_of_heat_by_branch": {"1": 28, "2": 30, "3": 31, "4": 2, "5": 2, "6": 1, "7 to 30": 6}, "modes_that_carry_the_most_heat": [{"branch": 3, "at": "q = (1/11, 0, 0)", "equivalent_wavevectors": 6, "frequency_cm-1": 46, "speed_km_per_s": 6.7, "lifetime_ps": 20, "percent_of_heat": 9.2}, {"branch": 2, "at": "q = (1/11, 0, 0)", "equivalent_wavevectors": 6, "frequency_cm-1": 26, "speed_km_per_s": 3.9, "lifetime_ps": 25, "percent_of_heat": 3.8}, {"branch": 1, "at": "q = (1/11, 0, 0)", "equivalent_wavevectors": 6, "frequency_cm-1": 22, "speed_km_per_s": 3.2, "lifetime_ps": 36, "percent_of_heat": 3.8}, {"branch": 3, "at": "q = (0, 0, 1/3)", "equivalent_wavevectors": 2, "frequency_cm-1": 49, "speed_km_per_s": 6.2, "lifetime_ps": 21, "percent_of_heat": 3.7}, {"branch": 2, "at": "q = (0, 1/11, 1/3)", "equivalent_wavevectors": 6, "frequency_cm-1": 38, "speed_km_per_s": 3.7, "lifetime_ps": 24, "percent_of_heat": 3.2}, {"branch": 3, "at": "q = (1/11, 0, 1/3)", "equivalent_wavevectors": 6, "frequency_cm-1": 66, "speed_km_per_s": 6.2, "lifetime_ps": 5.7, "percent_of_heat": 2.2}, {"branch": 3, "at": "q = (1/11, 1/11, 0)", "equivalent_wavevectors": 6, "frequency_cm-1": 78, "speed_km_per_s": 6.5, "lifetime_ps": 6.4, "percent_of_heat": 2.2}, {"branch": 2, "at": "q = (1/11, 0, 1/3)", "equivalent_wavevectors": 6, "frequency_cm-1": 39, "speed_km_per_s": 3.7, "lifetime_ps": 16, "percent_of_heat": 2.1}], "heat_capacity_weighted_anharmonic_linewidth_percent_of_frequency": 3.9, "cubic_forces_at_classical_thermal_displacements_percent_of_harmonic": 20, "four_phonon_percent_of_heat_carrying_phonons_scattering": 6, "tunnelling_percent_of_conductivity": 12}, "structure": {"cell": {"a": 5.256, "c": 14.368}, "sites": [["Ca", "3a", 0, 0, 0], ["Ni", "3a", 0, 0, 0.2049], ["Ni", "3a", 0, 0, 0.7139], ["Te", "3a", 0, 0, 0.5161], ["O", "9b", 0.0182, 0.3406, 0.1165], ["O", "9b", 0.0722, 0.7042, 0.2709]], "relaxed_in": "r²SCAN+U (U = 2.4 eV on Ni)", "starting_structure": "a calculated one from the Alexandria database"}, "ground_state": {"method": "r²SCAN+U", "program": "dft", "energy_above_hull_meV_per_atom": 18, "magnetic_order": "ferrimagnetic"}, "notes_on_the_results": {"notes": ["The conductivity would be 6% higher without four-phonon scattering, and unchanged in the relaxation-time approximation.", "Our own correction for the longest sound waves, which phono3py's mesh samples poorly, gives 13% of the conductivity.", "The grains' walls are taken to scatter every phonon. The conductivity in grains includes 0.46 W/(m K) of tunnelling, which was calculated again with the walls' scattering added to the modes' widths. The values by axis within one grain include tunnelling.", "Tunnelling isn't calculated again for the mean values without four-phonon scattering and with one isotope of each element, but is held at 0.46 W/(m K).", "By the fitted force constants, the lowest optical mode at Γ is 168 cm⁻¹, moving the atoms mostly along c, with 60% of its kinetic energy on Ni (40% on Ni1 and 19% on Ni2), 22% on Ca and 13% on Te; and the lowest mode of the waves that double the cell, at q = (1/2, 0, 1/2), is 96 cm⁻¹, with 35% of its kinetic energy on Te, 31% on O (20% on O2 and 11% on O1) and 26% on Ni (14% on Ni2 and 11% on Ni1). A mode can be low because its atoms are heavy, so these shares needn't show which atom is held most loosely.", "A separate calculation of its harmonic spectrum, by frozen waves, found no imaginary mode at its own wavevectors.", "The remaining notes are on the crystal's structure and ground state.", "Its opposed Ni moments are equal, as in an antiferromagnet, and it counts as ferrimagnetic only because no symmetry relates their sites."]}, "run_times": {"this_property": ["Drawing of randomly displaced supercells: 2 s on 4 vCPUs (AMD EPYC).", "r²SCAN+U single point, 110 runs (spin-polarised): from 11 s (50 atoms, 6 k-points) to 30 s (50 atoms, 2×2×2 k-mesh) on 16 vCPUs, summing to 29 min.", "r²SCAN+U single point, 36 runs (30 atoms, spin-polarised): from 23 s (9 k-points) to 33 s (12 k-points) on 4 vCPUs (AMD EPYC), summing to 16 min.", "PBEsol+U single point, 2 runs (10 atoms, spin-polarised): 11 s (98 k-points) and 20 s (7×7×7 k-mesh) on 4 vCPUs (AMD EPYC).", "PBEsol+U relaxation (10 atoms, 98 k-points, spin-polarised, 6 steps): 20 s on 4 vCPUs (AMD EPYC).", "PBEsol+U single point with band energies (10 atoms, 7×7×7 k-mesh, bands at 92 k-points, spin-polarised): 13 s on 16 vCPUs (AMD EPYC).", "PBEsol+U single point with band energies (10 atoms, 7×7×7 k-mesh, bands at 18 k-points, spin-polarised): 24 s on 4 vCPUs (AMD EPYC).", "PBEsol+U DFPT permittivity and Born charges with their ground state (10 atoms, 5×5×5 k-mesh, further k-points of its own for the field's response, spin-polarised): 21 s on 16 vCPUs (AMD EPYC).", "phono3py and FourPhonon, phonon Boltzmann transport with three-phonon scattering and randomly sampled four-phonon processes, after a fit of force constants to given forces (10 atoms, 1,089 three-phonon q-points): 5.2 min on 16 vCPUs (Intel Xeon).", "Together these used 10 vCPU-hours."]}}